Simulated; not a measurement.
{"formula": "TcBr2", "space_group": "C2/m", "property": "band gap under pressure", "method": {"name": "r²SCAN+rVV10, from cells of slightly less and more volume with the shape and atoms relaxed, at 0 K", "program": "dft", "known_error": "In our tests of r²SCAN on nine mostly stiff crystals without moments, the gap's dE/d ln V was on average 1.0 eV from the measured one and its dE/dP 7 meV per GPa, though a soft crystal's error per GPa can be many times that."}, "notes": ["Its molecules, chains or layers are only weakly bound to one another, so the modulus, and any slope per GPa, is rough."], "caution": "Some of these results are doubtful; see the notes after them.", "values": {"gap_slope_with_pressure_meV_per_GPa": 6.7, "gap_slope_with_log_volume_eV": -0.11, "least_direct_gap_slope_with_log_volume_eV": 1.16, "hydrostatic_bulk_modulus_GPa": 16.9}, "structure": {"cell": {"a": 13.127, "b": 3.603, "c": 7.276, "beta": 110.21}, "sites": [["Tc", "4i", 0.014, 0, 0.152], ["Br", "4i", 0.3448, 0, 0.7115], ["Br", "4i", 0.3897, 0, 0.2018]], "relaxed_in": "r²SCAN+rVV10", "starting_structure": "a calculated one from the Alexandria database"}, "ground_state": {"method": "r²SCAN+rVV10", "program": "dft", "energy_above_hull_meV_per_atom": 24, "band_gap_eV": 0.77, "magnetic_order": "none"}, "notes_on_the_results": {"notes": ["With 2% less and more volume (steps of 0.02 in ln V), and the shape and atoms relaxed, the pressure changes by +0.38 and −0.30 GPa, which is a bulk modulus of 16.9 GPa. Each 1% of volume changes a by 0.46%, b by 0.03% and c by 0.51%, and the angles too.", "The r²SCAN+rVV10 gap changes by +4 meV when squeezed and by −1 meV when stretched, so dE/d ln V is −0.11 eV and dE/dP is 6.7 meV per GPa. The two sides differ, so that slope is rough.", "The least direct gap changes by −23 meV when squeezed and by +23 meV when stretched, so its dE/d ln V is 1.16 eV and its dE/dP is −68.5 meV per GPa.", "A slope of under 1 eV in the volume is within the method's error, so even its sign is unsure.", "The remaining notes are on the crystal's structure and ground state.", "At its size, the gap in r²SCAN+rVV10 is typically 20 to 40% too narrow, by our tests, and can be under half the real one."]}, "run_times": {"this_property": ["r²SCAN+rVV10 relaxation in a fixed cell, 9 runs (6 atoms, 225 k-points): from 4 s (2 steps) to 15 s (3 steps) on 16 vCPUs, summing to 80 s.", "r²SCAN+rVV10 single point with band energies, 3 runs (6 atoms, 144 k-points, bands at 65 k-points): 7 s each on 4 vCPUs (AMD EPYC), summing to 21 s.", "Together these used 23 vCPU-minutes."]}}